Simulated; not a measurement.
{"material": "amorphous Zr₀.₆Nd₀.₄O₁.₈ on GaN", "family": "amorphous insulators on GaN and silicon carbide", "design": {"channel": "GaN", "host": "Zr", "guest": "Nd", "share": 0.4, "nitrogen": 0}, "what": "one cell of amorphous Zr₀.₆Nd₀.₄O₁.₈", "formula": "Nd14Zr21O63", "method": "Quenched from the melt with the learned potential PET-MAD, which also gave the vibrations, and relaxed with its cell in r²SCAN (our DFT code). The gap with vibrations is from one snapshot, so its difference from the gap at rest is noisy. A gap is at Γ. It passes over one filled level for every 20 anions, and up to as many empty ones that are spread over fewer than ten atoms. The optical permittivity is from r²SCAN in VASP.", "check_against_measurements": {"summary": "Barriers for holes were compared with 18 photoemission values from three groups, mostly of simple oxides on GaN. A change of insulator within one group's values was 0.63 eV off, against 1.03 eV for predicting no change, but among the metal oxides alone it was hardly better than predicting no change. Barriers for electrons failed the same check (1.6 eV off, no better than no change), and oxynitrides, the interface's own dipole and the other properties are unchecked.", "properties": {"barrier for holes": {"bar": "missed, with an error in a change of 0.63 eV, where 0.5 was allowed and predicting no change gives 1.03", "least_change_taken_as_resolved": "0.65 eV"}}, "failed": {"barrier for electrons": "an error in a change of 1.63 eV, against a bar of 0.50 and 1.60 for predicting no change"}}, "known_limit": "Against 12 measured cases on GaN and SiC, ten of this method's conduction edges were within about 0.8 eV, as often high as low. MgO's was about 3 eV too low, and that of an oxide of Al and Ti 1.5 eV too high. So a change in the barrier for electrons between insulators was no better than predicting none. Where our DFT code holds a lanthanide's 4f shell in the core, it uses pslibrary's PAW files with an added f projector. That projector was set by agreement with VASP, so a repeat in VASP isn't wholly independent.", "caveats": ["The learned potential treated Nd as La. DFT has Nd with its 4f shell in the core, so the edges leave out any 4f levels.", "By our own rule, a cell is partly crystallised if its cations' strongest Bragg peak is over half a perfect crystal's. Glassy ones have 0.15 to 0.4 of it, and some lie between.", "The hybrid's gaps of these glasses can miss those of real films by about 2 eV either way. Silica's is 9.9 eV against a measured 8.9 (Afanas'ev and Stesmans, 2000), and MgO's barriers on GaN are 2.3 eV for holes and 0.1 for electrons, against a measured 1.2 and 2.8 (Supardan and colleagues, 2019)."], "quench_ps": 13.8, "partly_crystallised": false, "density_g_cm3": 5.815, "optical_permittivity_zz": 4.279, "gap_ev": {"r2scan": 4.285, "hse06": 5.33, "dielectric_dependent_pbe0": 5.932, "dielectric_dependent_pbe0_with_vibrations": 5.551}, "cations": {"Nd": {"anions_around": 7.143, "median_bond_angstrom": 2.449}, "Zr": {"anions_around": 6.095, "median_bond_angstrom": 2.106}}, "largest_force_left_ev_angstrom": 0.022, "structure_from_learned_potential": {"lattice_angstrom": [[11.28, 0.0, 0.0], [0.0, 11.28, 0.0], [0.0, 0.0, 11.28]], "sites_fractional": [["Nd", 0.2007, 0.9621, 0.6263], ["O", 0.0625, 0.9555, 0.7867], ["O", 0.5898, 0.6867, 0.8711], ["O", 0.7527, 0.8234, 0.4485], ["Nd", 0.9106, 0.7871, 0.1341], ["Zr", 0.471, 0.304, 0.8103], ["Zr", 0.6991, 0.7741, 0.7587], ["Zr", 0.5783, 0.783, 0.4898], ["O", 0.22, 0.0708, 0.992], ["O", 0.0458, 0.6439, 0.5052], ["O", 0.8572, 0.7739, 0.6602], ["Zr", 0.1948, 0.3477, 0.7854], ["O", 0.1914, 0.7497, 0.9163], ["O", 0.1029, 0.1228, 0.2355], ["O", 0.1597, 0.4255, 0.4532], ["Zr", 0.2769, 0.1192, 0.1692], ["Zr", 0.7462, 0.9679, 0.3276], ["O", 0.6598, 0.4061, 0.4636], ["Nd", 0.846, 0.0212, 0.6372], ["Zr", 0.4052, 0.0046, 0.9401], ["O", 0.9043, 0.6588, 0.3161], ["O", 0.2738, 0.6439, 0.4051], ["O", 0.3259, 0.3266, 0.9131], ["O", 0.5851, 0.3464, 0.9459], ["Zr", 0.2126, 0.5905, 0.5695], ["Nd", 0.9994, 0.3326, 0.5606], ["O", 0.3491, 0.5734, 0.9812], ["O", 0.8971, 0.3625, 0.3923], ["Zr", 0.5164, 0.002, 0.6749], ["Nd", 0.5607, 0.256, 0.1479], ["Nd", 0.378, 0.716, 0.8003], ["O", 0.8121, 0.8188, 0.9055], ["O", 0.1036, 0.1559, 0.5039], ["O", 0.832, 0.448, 0.1076], ["Nd", 0.0831, 0.5431, 0.3034], ["Nd", 0.0199, 0.748, 0.8136], ["O", 0.5813, 0.8869, 0.3187], ["Zr", 0.9655, 0.4698, 0.9889], ["O", 0.5335, 0.821, 0.6704], ["O", 0.9289, 0.8976, 0.3186], ["Nd", 0.7749, 0.2807, 0.8391], ["O", 0.0965, 0.208, 0.7585], ["O", 0.1527, 0.7602, 0.205], ["O", 0.8319, 0.4732, 0.8634], ["O", 0.3852, 0.5758, 0.6406], ["Zr", 0.5444, 0.5028, 0.5676], ["Zr", 0.2487, 0.4252, 0.0546], ["O", 0.3518, 0.9627, 0.2479], ["O", 0.6162, 0.9928, 0.5252], ["O", 0.5821, 0.9563, 0.9648], ["O", 0.3842, 0.8387, 0.0041], ["O", 0.8606, 0.104, 0.3948], ["Zr", 0.4706, 0.0259, 0.3878], ["O", 0.4099, 0.8553, 0.4636], ["Zr", 0.7442, 0.2559, 0.4253], ["Nd", 0.7411, 0.5219, 0.2917], ["O", 0.1807, 0.9318, 0.4156], ["O", 0.542, 0.4759, 0.1882], ["O", 0.0741, 0.41, 0.1351], ["O", 0.8106, 0.231, 0.6045], ["O", 0.3963, 0.0801, 0.5536], ["O", 0.5828, 0.3918, 0.7043], ["O", 0.3627, 0.9433, 0.7687], ["O", 0.4013, 0.7216, 0.2143], ["O", 0.389, 0.1716, 0.3216], ["Zr", 0.9257, 0.7695, 0.4729], ["O", 0.7159, 0.676, 0.138], ["Nd", 0.6615, 0.5388, 0.9901], ["Nd", 0.3013, 0.2724, 0.4751], ["O", 0.3382, 0.315, 0.6802], ["Nd", 0.5659, 0.8191, 0.1219], ["O", 0.4384, 0.1085, 0.0777], ["Zr", 0.7634, 0.9987, 0.9561], ["O", 0.731, 0.3022, 0.2511], ["O", 0.6463, 0.6463, 0.6091], ["O", 0.9971, 0.9247, 0.5385], ["Zr", 0.04, 0.0375, 0.3806], ["O", 0.6881, 0.9603, 0.7578], ["O", 0.6278, 0.1189, 0.3354], ["Zr", 0.2679, 0.7094, 0.069], ["O", 0.1334, 0.4568, 0.9152], ["O", 0.1234, 0.4708, 0.6786], ["O", 0.9852, 0.6449, 0.0047], ["O", 0.202, 0.7441, 0.6668], ["O", 0.7379, 0.1674, 0.024], ["O", 0.9643, 0.2667, 0.9607], ["O", 0.75, 0.938, 0.1513], ["Nd", 0.9077, 0.2392, 0.1561], ["O", 0.946, 0.0045, 0.028], ["O", 0.4209, 0.4374, 0.4364], ["Zr", 0.0443, 0.0885, 0.9059], ["O", 0.5531, 0.63, 0.3971], ["O", 0.3088, 0.2933, 0.1534], ["Zr", 0.2818, 0.8132, 0.331], ["O", 0.8655, 0.0923, 0.828], ["O", 0.2644, 0.5417, 0.1907], ["Zr", 0.4192, 0.5502, 0.2956], ["O", 0.5023, 0.1306, 0.8082]]}, "structure_after_r2scan": {"lattice_angstrom": [[11.016, 0.065, -0.099], [0.065, 11.23, 0.12], [-0.099, 0.12, 11.412]], "sites_fractional": [["Nd", 0.1996, 0.9547, 0.6221], ["O", 0.0523, 0.9678, 0.7769], ["O", 0.5874, 0.6802, 0.8666], ["O", 0.7542, 0.8223, 0.4419], ["Nd", 0.9088, 0.783, 0.1399], ["Zr", 0.469, 0.3031, 0.8056], ["Zr", 0.7001, 0.7684, 0.759], ["Zr", 0.5806, 0.7823, 0.4918], ["O", 0.2204, 0.0792, 0.9885], ["O", 0.0474, 0.6421, 0.4979], ["O", 0.865, 0.7776, 0.6616], ["Zr", 0.1836, 0.3492, 0.7861], ["O", 0.1975, 0.7532, 0.9104], ["O", 0.1029, 0.1292, 0.2304], ["O", 0.1661, 0.4226, 0.4556], ["Zr", 0.2812, 0.1213, 0.1699], ["Zr", 0.7486, 0.9699, 0.3215], ["O", 0.6806, 0.4115, 0.4685], ["Nd", 0.8586, 0.0193, 0.658], ["Zr", 0.4011, 0.0054, 0.9399], ["O", 0.9048, 0.6583, 0.3127], ["O", 0.2745, 0.637, 0.4046], ["O", 0.3253, 0.3313, 0.9088], ["O", 0.5831, 0.3487, 0.9469], ["Zr", 0.2136, 0.5887, 0.571], ["Nd", 0.0025, 0.33, 0.551], ["O", 0.3532, 0.5754, 0.9828], ["O", 0.9118, 0.3716, 0.3727], ["Zr", 0.515, 0.9969, 0.6785], ["Nd", 0.5614, 0.2566, 0.1377], ["Nd", 0.3771, 0.7155, 0.8017], ["O", 0.8147, 0.8139, 0.9032], ["O", 0.1109, 0.1586, 0.4984], ["O", 0.8322, 0.4578, 0.1142], ["Nd", 0.0836, 0.5392, 0.3064], ["Nd", 0.0145, 0.7656, 0.8248], ["O", 0.5789, 0.8927, 0.3168], ["Zr", 0.964, 0.4798, 0.9939], ["O", 0.5296, 0.8153, 0.6706], ["O", 0.9324, 0.8985, 0.3179], ["Nd", 0.7725, 0.2853, 0.8629], ["O", 0.0738, 0.218, 0.7579], ["O", 0.1461, 0.7581, 0.2032], ["O", 0.8225, 0.4828, 0.8771], ["O", 0.389, 0.5696, 0.6475], ["Zr", 0.5542, 0.4995, 0.5678], ["Zr", 0.2539, 0.427, 0.0521], ["O", 0.344, 0.9623, 0.2508], ["O", 0.6091, 0.9834, 0.527], ["O", 0.5818, 0.9474, 0.9597], ["O", 0.3803, 0.841, 0.0092], ["O", 0.8667, 0.1188, 0.3488], ["Zr", 0.4647, 0.0236, 0.3919], ["O", 0.4074, 0.8494, 0.461], ["Zr", 0.7424, 0.2531, 0.4168], ["Nd", 0.7426, 0.5235, 0.2921], ["O", 0.1763, 0.9227, 0.4172], ["O", 0.5423, 0.4765, 0.1869], ["O", 0.0769, 0.4096, 0.1374], ["O", 0.8256, 0.2102, 0.5784], ["O", 0.3874, 0.0741, 0.5558], ["O", 0.5912, 0.3789, 0.7006], ["O", 0.3594, 0.9386, 0.7707], ["O", 0.3999, 0.7207, 0.2148], ["O", 0.3773, 0.1711, 0.3258], ["Zr", 0.93, 0.7746, 0.4725], ["O", 0.7074, 0.6809, 0.138], ["Nd", 0.6514, 0.5418, 0.0001], ["Nd", 0.3054, 0.2702, 0.4822], ["O", 0.329, 0.3078, 0.6821], ["Nd", 0.56, 0.8268, 0.1288], ["O", 0.4468, 0.0928, 0.0858], ["Zr", 0.7605, 0.9956, 0.9609], ["O", 0.7243, 0.3099, 0.2497], ["O", 0.6538, 0.6451, 0.6097], ["O", 0.9916, 0.9359, 0.5336], ["Zr", 0.0428, 0.0427, 0.3758], ["O", 0.6883, 0.9558, 0.756], ["O", 0.6243, 0.122, 0.3443], ["Zr", 0.2631, 0.7094, 0.068], ["O", 0.1298, 0.4597, 0.9148], ["O", 0.114, 0.4698, 0.6731], ["O", 0.9964, 0.6518, 0.0109], ["O", 0.1997, 0.7445, 0.6639], ["O", 0.7317, 0.1639, 0.0309], ["O", 0.9638, 0.2654, 0.9717], ["O", 0.749, 0.9361, 0.1501], ["Nd", 0.9171, 0.2601, 0.1756], ["O", 0.9535, 0.981, 0.0189], ["O", 0.4314, 0.4305, 0.4394], ["Zr", 0.0391, 0.0938, 0.9118], ["O", 0.5576, 0.6282, 0.3981], ["O", 0.3305, 0.293, 0.1416], ["Zr", 0.2775, 0.808, 0.3292], ["O", 0.855, 0.0989, 0.839], ["O", 0.2648, 0.5398, 0.19], ["Zr", 0.4216, 0.5468, 0.2977], ["O", 0.4996, 0.1287, 0.8097]]}, "run_times": ["r²SCAN and HSE06 on the channel's crystal in our DFT code (4 atoms): 11 s on 16 vCPUs (Intel Xeon).", "melt, quench and vibrations of the glass with PET-MAD, 6 runs (98 atoms): 2,039 to 2,282 s each on 4 vCPUs (AMD EPYC).", "r²SCAN relaxation of the glass in our DFT code, 6 runs (98 atoms): 210 to 508 s each on 16 vCPUs (AMD EPYC, Intel Xeon).", "levels of the glass in our DFT code, once with HSE06 and twice with dielectric-dependent PBE0, 6 runs (98 atoms): 217 to 545 s each on 16 vCPUs (AMD EPYC, Intel Xeon).", "melt and quench of the insulator on the channel with PET-MAD, 10 runs (275 atoms): 1,244 to 3,643 s each on 16 vCPUs (AMD EPYC).", "r²SCAN relaxation of the stack in our DFT code, 10 runs (365 atoms): 394 to 946 s each on 16 vCPUs (AMD EPYC, Intel Xeon)."]}